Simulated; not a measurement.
{"formula": "Y5Ag2Ga2", "space_group": "Cmce", "property": "plasma frequency and Fermi velocity", "method": {"name": "r²SCAN", "program": "The DFT code and BoltzTraP2 26.3.1", "known_error": "In our tests on 28 metals, its plasma frequencies missed the measured ones by 13% in the median and were mostly too high, most of all in the magnets Fe and FeSn, at 1.7 and 2.6 times the measured."}, "notes": ["BoltzTraP2 interpolated the bands from 1385 irreducible k-points. The sums over the Fermi surface are at 300 K, without spin–orbit coupling. The plasma frequency is Drude's, unscreened. All electrons are taken to have one mean free path λ, which isn't calculated. Correlations that make electrons heavier are left out."], "structure": {"cell": {"a": 15.901, "b": 7.585, "c": 7.594}, "sites": [["Y", "4a", 0, 0, 0], ["Y", "16g", 0.1349, 0.1808, 0.325], ["Ag", "8d", 0.212, 0, 0], ["Ga", "8f", 0, 0.1189, 0.6195]], "relaxed_in": "r²SCAN", "starting_structure": "a calculated one from the Alexandria database"}, "values": {"plasma_frequency_eV": 2.11, "rms_fermi_velocity_1e5_m_per_s": 2.44, "resistivity_times_mean_free_path_1e-16_ohm_m2": 30.6, "lowest_plasma_frequency_eV": 1.63, "highest_plasma_frequency_eV": 2.4, "resistivity_times_mean_free_path_along_best_axis_1e-16_ohm_m2": 24.2, "resistivity_times_mean_free_path_along_worst_axis_1e-16_ohm_m2": 49.0}, "ground_state": {"method": "r²SCAN", "program": "dft", "energy_above_hull_meV_per_atom": 52, "magnetic_order": "none"}, "notes_on_the_results": {"notes": ["The plasma frequency is 2.40 eV along c, 2.21 along b and 1.63 along a, with a root mean square of 2.11. On their own k-mesh, these sums have 0.73 states per eV and atom at the Fermi level.", "The resistivity times λ is 24.2 × 10⁻¹⁶ Ω m² along c, 27.4 along b and 49.0 along a, with a harmonic mean of 30.6."]}, "run_times": {"this_property": ["r²SCAN single point with band energies, 9 runs (18 atoms, 120 k-points): from 23 s (bands at 36 k-points) to 2.3 min (bands at 1,385 k-points) on 16 vCPUs, summing to 11 min.", "BoltzTraP2, band interpolation and Boltzmann transport, 5 runs (18 atoms): from 3 s (10 bands, 207 irreducible k-points) to 12 s (10 bands, 1,385 irreducible k-points) on 4 vCPUs (AMD EPYC), summing to 28 s.", "Together these used 2.9 vCPU-hours."]}}